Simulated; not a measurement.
{"formula": "KBr", "space_group": "Fm-3m", "property": "relaxed structure and ground state", "method": {"name": "PBE", "program": "VASP 6.6.1", "in_general": "The crystal is relaxed with density functional theory in VASP, a plane-wave PAW code, using PBE, a GGA functional, with spin. DFT starts from a learned potential's guess (PET-MAD or PET-OMat) where that lies near the starting structure, and from the starting structure too where the guess goes far. A few collinear magnetic orders are tried wherever a moment survives, and the relaxation keeps the starting symmetry unless such an order lowers it. All this is at 0 K, for perfectly ordered crystals, without zero-point energy, spin–orbit coupling, a Hubbard U or long-range dispersion forces. VASP gives the energies, forces and stresses, and our own optimiser moves the atoms and the cell, with the stress corrected for the finite cutoff."}, "values": {"volume_Å3_per_atom": 37.63, "density_g_per_cm3": 2.63, "formation_energy_eV_per_atom": -1.77, "band_gap_eV": 4.31, "least_direct_gap_eV": 4.31, "magnetic_order": "none"}, "structure": {"cell": {"a": 6.702}, "sites": [["K", "4a", 0, 0, 0], ["Br", "4b", 0.5, 0.5, 0.5]], "relaxed_in": "PBE", "starting_structure": "a measured one from the Crystallography Open Database", "before_relaxation": {"space_group": "Fm-3m", "cell": {"a": 6.585}, "sites": [["K", "4a", 0, 0, 0], ["Br", "4b", 0.5, 0.5, 0.5]]}}, "measured": ["Measured at an unlisted temperature: a = 6.600 Å (Wyckoff, Crystal Structures, volume 1, 1963; COD 9008650). The relaxed volume is 4.7% larger.", "The calculation began from the structure of COD 9009734 (the Crystallography Open Database).", "That cell is probably in kX units, and so 0.2% too short, which makes its volume 0.6% too small."], "notes_on_the_results": {"notes": ["Relaxed KBr: space group Fm-3m, 2 atoms in the primitive cell, 37.63 Å³ per atom, 2.63 g/cm³", "Neighbours: K has 6 Br at 3.35 Å [KBr₆ octahedron]. Br has 6 K at 3.35 Å.", "Formation energy: −1.770 eV per atom, from bcc K (space group Im-3m) and solid Br₂ (space group Cmce).", "Magnetism: no moments survive from a start with parallel spins.", "Band gap (PBE): 4.31 eV, direct, at Γ."]}, "run_times": {"this_calculation": ["VASP, PBE single point (2 atoms, 4×4×4 k-mesh, spin-polarised, light settings): 7 s on 16 vCPUs (AMD EPYC).", "The learned potential PET-OMat, finite-difference Hessian to precondition DFT's relaxation, 2 runs (2 atoms): 8 to 9 s each on 4 vCPUs (AMD EPYC).", "VASP, PBE relaxation, 2 runs (2 atoms, 3 steps): 13 s (4×4×4 k-mesh) and 25 s (7×7×7 k-mesh) on 16 vCPUs (AMD EPYC).", "VASP, PBE single point with band energies (2 atoms, 5×5×5 k-mesh, bands at 49 k-points): 11 s on 16 vCPUs (AMD EPYC).", "Together these used 16 vCPU-minutes."]}}